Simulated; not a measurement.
{"formula": "KBaRhO3", "space_group": "C2/m", "property": "magnetic ground state among collinear orders", "method": {"name": "r²SCAN", "program": "dft", "known_error": "On insulators without a U in our tests, it told rightly whether a magnet has a net moment or is an antiferromagnet in 124 of 135, missed measured ordered moments by 0.4 μB on average, and gave an order to 9 of 22 that really have none. Its competing phases and elements may have used any of our builds. Put on one zero, their energies agreed within 0.13 meV per atom in nine of ten, but about one magnetic run in fifty ended in another state."}, "notes": ["The moments are spins alone, and a site's is that within a sphere whose radius is about 0.4 of its atom's shortest bond. That holds only a third to three quarters of a 4d or 5d ion's spin.", "A label such as O2 counts that element's sites, in the structure's order."], "caution": "Some of these results are doubtful; see the notes after them.", "values": {"magnetic_order": "antiferromagnetic", "kind_of_order_is_decided_in_this_method": true, "net_moment_μB_per_formula_unit": 0.0, "site_moments_μB": {"Rh": [0.98, -0.98], "O2": [0.25, -0.25], "O3": [0.31, -0.31]}, "list_of_orders": [{"order": "spins opposed in all of the Rh–Rh pairs at 3.88 Å, all at 3.98 Å, none at 4.00 Å and none at 7.05 Å", "energy_meV_per_magnetic_atom": -11.8}, {"order": "spins opposed in all of the Rh–Rh pairs at 3.88 Å, all at 3.98 Å, none at 4.00 Å and all at 7.05 Å", "energy_meV_per_magnetic_atom": -11.1}, {"order": "spins opposed in all of the Rh–Rh pairs at 3.88 Å, none at 3.98 Å, none at 4.00 Å and none at 7.05 Å", "energy_meV_per_magnetic_atom": -10.1}, {"order": "spins opposed in all of the Rh–Rh pairs at 3.88 Å, none at 3.98 Å, none at 4.00 Å and all at 7.05 Å", "energy_meV_per_magnetic_atom": -9.6}, {"order": "parallel spins", "energy_meV_per_magnetic_atom": 0}, {"order": "spins opposed in none of the Rh–Rh pairs at 3.88 Å, all at 3.98 Å, all at 4.00 Å and half at 7.05 Å", "energy_meV_per_magnetic_atom": 47}, {"order": "the ground state's order (spins opposed in all of the Rh–Rh pairs at 3.88 Å, all at 3.98 Å, all at 4.00 Å and half at 7.05 Å)", "energy_meV_per_magnetic_atom": 47}]}, "structure": {"cell": {"a": 13.8, "b": 4.073, "c": 7.832, "beta": 107.51}, "sites": [["K", "4i", 0.1413, 0, 0.0684], ["Ba", "4i", 0.1477, 0, 0.584], ["Rh", "4i", 0.4971, 0, 0.7485], ["O", "4i", 0.0036, 0, 0.2773], ["O", "4i", 0.3527, 0, 0.6631], ["O", "4i", 0.3599, 0, 0.1845]], "relaxed_in": "r²SCAN", "starting_structure": "a calculated one from the Alexandria database"}, "ground_state": {"method": "r²SCAN", "program": "dft", "energy_above_hull_meV_per_atom": 27}, "notes_on_the_results": {"notes": ["By their coarse meshes of k-points, the list's energies can be several meV off.", "Spins are opposed in all of the Rh–Rh pairs at 3.92 Å and in all at 4.07 Å. The pairs that O bridges at over 140° are Rh–O–Rh at 4.07 Å (169°), all opposed.", "This is the lowest state found from 13 collinear starts. The list's distances and energies, per Rh, are from rougher runs with fewer k-points, on the structure relaxed from parallel spins. With the two compared states relaxed and with the full k-points, this state lies 17.0 meV per Rh below parallel spins. The order that is lowest in the list ends 6.8 meV per Rh above this one. The list leaves out further states, from −2.4 up.", "This order ends lower than in the list, after a relaxation that strains the crystal by up to 1.8% and shifts atoms by up to 0.11 Å.", "Without a U, the gap in r²SCAN of a compound with moments on an open d shell can be several times too narrow.", "The ground state leaves out spin–orbit coupling, which is strong on Rh, and can change or remove the moments, and with them the order and any gap."]}}